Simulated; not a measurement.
{"formula": "Be3Mn4Si3O12S", "space_group": "P-43n", "property": "the elastic constants, and the bulk, shear and Young's moduli", "method": {"name": "small strains, starting from the crystal as relaxed in PBEsol", "program": "our DFT code", "run_in": "PBEsol", "as_run": ["Our DFT code strained the relaxed crystal, in PBEsol."], "in_general": "The cell is strained slightly along each independent direction, its atoms are relaxed, and the elastic constants are read from the stresses, in the ground state's own method and magnetic order. The moduli are Hill's means for a dense polycrystal at 0 K. They say how a perfect crystal gives at first, and nothing of when it yields or breaks. Our DFT code, VASP or ABINIT gives the forces and stresses, and our own scripts fit the constants to them. Outside our DFT code they also relax the atoms, and they correct VASP's stress for its cutoff."}, "notes": ["Our DFT code strained the relaxed crystal, in PBEsol."], "values": {"bulk_modulus_in_GPa": 118, "shear_modulus_in_GPa": 42, "Young's_modulus_in_GPa": 113}, "structure": {"cell": {"a": 8.217}, "sites": [["Be", "6c", 0.25, 0.5, 0], ["Mn", "8e", 0.1658, 0.1658, 0.1658], ["Si", "6d", 0.25, 0, 0.5], ["O", "24i", 0.089, 0.3603, 0.6392], ["S", "2a", 0, 0, 0]], "relaxed_in": "PBEsol", "starting_structure": "a calculated one from the Materials Project"}, "notes_on_the_results": {"notes": ["Elastic constants in GPa (atoms relaxed under strains of about 1%, averaged over magnetic domains): C₁₁ = 161, C₁₂ = 96.3, C₄₄ = 50.9.", "A polycrystal, by Hill's mean: bulk modulus 118 GPa, shear modulus 42.4 GPa, Young's modulus 113 GPa, Poisson's ratio 0.34."]}, "run_times": {"this_calculation": ["Our DFT code, PBEsol relaxation in a fixed cell for the elastic constants, 5 runs (46 atoms, 36 k-points, spin-polarised): from 79 s (5 steps) to 2.2 min (4 steps) on 16 vCPUs, summing to 8.6 min."]}}